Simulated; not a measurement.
{"formula": "Rh2VO6", "space_group": "P321", "property": "band gap", "method": {"name": "HSE06, without phonons or spin–orbit coupling", "program": "dft", "known_error": "We have no test on such magnets, and in our tests on 44 magnetic insulators of 3d metals HSE06 missed the measured gap by 0.7 eV on average."}, "notes": ["The least direct gap is taken within one spin.", "In our tests on eight semiconductors of Ru or Ir, HSE06's gaps were 0.3 eV wider than measured on average, and r²SCAN's were the nearer in six.", "HSE06's band edges were sought on its k-mesh, at points where the ground state's bands lie at or near their edges, and where its own levels pointed to a narrower gap. So a place that symmetry doesn't fix is usually taken from those bands, and is only rough.", "An atomic sphere holds only a third to three quarters of a 4d or 5d ion's spin.", "Coordinates of k are in the reciprocal axes of the conventional cell.", "The remaining notes are on the crystal's structure and ground state.", "Without a U, r²SCAN can turn an insulating oxide or halide with moments into a metal.", "r²SCAN can give a metal moments that are too large, or that the real one lacks, and can choose the wrong order."], "caution": "Some of these results are doubtful; see the notes after them.", "structure": {"cell": {"a": 8.446, "c": 4.373}, "sites": [["Rh", "3e", 0.3469, 0, 0], ["Rh", "3f", 0.678, 0, 0.5], ["V", "1a", 0, 0, 0], ["V", "2d", "1/3", "2/3", 0.5031], ["O", "6g", 0.1009, 0.2134, 0.2348], ["O", "6g", 0.1212, 0.5731, 0.2505], ["O", "6g", 0.2183, 0.4553, 0.7309]], "relaxed_in": "r²SCAN", "starting_structure": "a calculated one from the Alexandria database"}, "values": {"band_gap_eV": 0.15, "gap_type": "indirect", "valence_top_at": "Γ", "conduction_bottom_at": "A", "least_direct_gap_eV": 0.3, "least_direct_gap_at": "near k = (0, 0, 0.41)", "sizes_of_the_largest_moments_within_atomic_spheres_μB": {"Rh": 0.42, "V": 0.12, "O": 0.12}}, "ground_state": {"method": "r²SCAN", "program": "dft", "energy_above_hull_meV_per_atom": 44, "band_gap_eV": 0.0, "magnetic_order": "ferrimagnetic"}, "notes_on_the_results": {"notes": ["Both edges belong to the minority spin.", "HSE06 can hold up moments and open a false gap in a compound of a 4d or 5d metal that is really a metal, as many ruthenates and molybdates are.", "The remaining notes are on the crystal's structure and ground state.", "The ground state's Fermi level lies about 0.3 eV below a gap of about 0.5 eV, with 3 holes between them for every 27 atoms."]}, "run_times": {"this_property": ["HSE06 single point with band energies, 3 runs (27 atoms, 72 k-points, spin-polarised): from 6.3 min (bands at 7 k-points) to 9.3 min (bands at 3 k-points) on 16 vCPUs (Intel Xeon), summing to 23 min.", "HSE06 single point with band energies (27 atoms, 72 k-points, bands at 7 k-points, spin-polarised): 5.7 min on 32 vCPUs (Intel Xeon).", "PBEsol+U single point, 6 runs (27 atoms, 16 k-points, spin-polarised): 16 to 38 s each on 4 vCPUs (Intel Xeon), summing to 2.9 min.", "PBEsol+U search for the lowest filling of the orbitals (27 atoms, 16 k-points, spin-polarised, light settings): 37 s on 4 vCPUs (Intel Xeon).", "Together these used 9.5 vCPU-hours."]}}